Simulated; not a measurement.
{"formula": "BaY2AgAu2In3", "space_group": "Amm2", "property": "electric field gradients and quadrupole couplings", "method": {"name": "r²SCAN", "program": "dft", "known_error": "These runs use's own PAW data, which differ from the ground state's."}, "notes": ["The gradients are for atoms at rest. Vzz is the tensor's principal value of largest size. A coupling is the size of eQVzz/h, for the isotope's tabulated quadrupole moment Q (Stone, IAEA, INDC(NDS)-0833, 2021). A site's number counts its element's sites in the structure's order.", "Spin–orbit coupling is left out, which can move the gradients at and beside Au and In. In our tests it moved some heavy elements' by next to nothing, and Bi's in Bi₂Se₃ by over half."], "caution": "Some of these results are doubtful; see the notes after them.", "values": {"sites": {"Ba": {"Vzz_1e21_V_per_m2": -7.24, "asymmetry": 0.74, "isotope": "137Ba", "quadrupole_coupling_size_MHz": 41.3, "highest_NQR_line_MHz": 22.5}, "Y": {"Vzz_1e21_V_per_m2": 2.77, "asymmetry": 0.3}, "Ag": {"Vzz_1e21_V_per_m2": 4.26, "asymmetry": 0.62}, "Au": {"Vzz_1e21_V_per_m2": 24.3, "asymmetry": 0.28, "Vzz_axis": "along a", "isotope": "197Au", "quadrupole_coupling_size_MHz": 322, "highest_NQR_line_MHz": 163}, "In1": {"Vzz_1e21_V_per_m2": 7.12, "asymmetry": 0.56, "isotope": "115In", "quadrupole_coupling_size_MHz": 133, "highest_NQR_line_MHz": 21.6}, "In2": {"Vzz_1e21_V_per_m2": -5.67, "asymmetry": 0.62, "isotope": "115In", "quadrupole_coupling_size_MHz": 106, "highest_NQR_line_MHz": 17.1}}}, "structure": {"cell": {"a": 3.944, "b": 14.13, "c": 8.046}, "sites": [["Ba", "2a", 0, 0, 0], ["Y", "4d", 0, 0.2026, 0.3788], ["Ag", "2a", 0, 0, 0.5844], ["Au", "4e", 0.5, 0.1804, 0.0834], ["In", "2b", 0.5, 0, 0.3418], ["In", "4e", 0.5, 0.1326, 0.7101]], "relaxed_in": "r²SCAN", "starting_structure": "a calculated one from the Open Quantum Materials Database"}, "ground_state": {"method": "r²SCAN", "program": "dft", "energy_above_hull_meV_per_atom": 91, "magnetic_order": "none"}, "notes_on_the_results": {"notes": ["By Löwdin's projections in the DFT code, Au's d orbitals hold 9.60 electrons, and dxy + dx²−y² − (dxz + dyz)/2 − dz² is −0.01, with z along the axis of Vzz. These counts move charge from anions to cations, so they compare only between sites with like neighbours, and to about 0.03 electron. A positive imbalance makes Vzz more positive, but uneven p orbitals, which aren't counted, often outweigh it.", "The gradient at Au is less sure than the known error says. Those of linear gold(I) were 11 to 38% too small, and those of square-planar gold(III) up to 1.9 mm/s off, most of all where the measured one is near zero.", "At Ba, Y, Ag, In1 and In2, a coarser mesh of k-points may change the gradient by up to a quarter, or by 0.04 × 10²¹ V/m² where it is small."]}, "run_times": {"this_property": ["r²SCAN single point with electric field gradients (9 atoms, 1,680 k-points): 1.9 min on 4 vCPUs (Intel Xeon).", "r²SCAN single point with electric field gradients on a coarser k-mesh as a check (9 atoms, 864 k-points): 91 s on 4 vCPUs (Intel Xeon).", "r²SCAN single point (9 atoms, 396 k-points): 55 s on 4 vCPUs (Intel Xeon).", "Together these used 18 vCPU-minutes."]}}